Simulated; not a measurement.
{"formula": "LaCo4Ge4", "space_group": "I4/m", "property": "orbital make-up of the electronic states", "method": {"name": "r²SCAN, with Löwdin's projections of the states", "program": "our DFT code", "known_error": "In our tests on 61 crystals, our DFT code and VASP agreed within 0.05 eV on a centre and 1 point on a share nine times in ten, but another choice of orbitals often changes a share by 10 to 60% of itself, and typically moves a centre by 0.1 eV, or by 0.3 for an early metal's d and 0.7 for a metal's p."}, "notes": ["Our DFT code projects the states on free atoms' orbitals, made orthogonal by Löwdin's method, and our own script averages over energy, so counts and shares are approximate.", "A shell's centre is the mean energy of the middle 80% of its filled states, over all its element's atoms, and its marks are the means around their 10% and 90% points. Its count includes its share of the bonds, so a formally empty shell has one too.", "Energies are from the Fermi level, and states are counted down to −12 eV, or −17 for La 5d, Ge 4s and Ge 4p. A shell may have gaps between its marks, so its centre is a mean and needn't be a level. Weight in a distant band can pull a mark far out, and the centre too.", "Densities of states are of both spins, and are converged to about 5%, except beside narrow peaks and in dips. Those at the Fermi level are averaged over about 0.1 eV, so beside a steep edge they take in its tail.", "The rest of the states lies in shells that aren't named, such as most elements' outer s, or in no orbital, as between the atoms. Most metals' empty p shells aren't projected on, so their neighbours' counts and shares take in part of that weight.", "The d shell of La is wide enough to take in part of the neighbours' states, so its weight in the filled states and at the Fermi level can be too high.", "The f shell of La is empty in the free atom, so its count is mixed in from other states, and its weight in the filled states and at the Fermi level depends much on the projection.", "The remaining notes are on the crystal's structure and ground state.", "r²SCAN puts the magnetic metals Cr, Fe and Co too low in energy beside many of their compounds, so one that has been made can seem unstable, most of all where that element is among its competing phases.", "r²SCAN can give a metal moments that are too large, or that the real one lacks, and can choose the wrong order."], "values": {"filled_shells": {"La 5d": {"electrons_per_atom": 2.2, "centre_eV": -2.9, "lower_mark_eV": -8.9, "upper_mark_eV": -0.5}, "La 4f": {"electrons_per_atom": 0.2, "centre_eV": -1.64, "lower_mark_eV": -5.5, "upper_mark_eV": -0.2}, "Co 3d": {"electrons_per_atom": 7.9, "centre_eV": -2.16, "lower_mark_eV": -4.1, "upper_mark_eV": -0.8}, "Ge 4s": {"electrons_per_atom": 1.4, "centre_eV": -9.32, "lower_mark_eV": -11.4, "upper_mark_eV": -4.4}, "Ge 4p": {"electrons_per_atom": 2.9, "centre_eV": -3.82, "lower_mark_eV": -7.3, "upper_mark_eV": -1.2}}, "states_at_the_fermi_level_per_eV_per_atom": 0.55, "mean_states_per_eV_per_atom_in_ranges_from_the_fermi_level": {"−1.5 to 0 eV": 0.94, "−0.3 to 0 eV": 0.46, "0 to 0.3 eV": 0.34, "0 to 1.5 eV": 0.62}, "shares_at_the_fermi_level_percent": {"Co 3d": 52, "Ge 4p": 24, "La 5d": 10, "Ge 4s": 5, "La 4f": 3, "the rest": 6}, "states_at_the_fermi_level_per_eV_per_atom_of_its_element": {"La 5d": 0.49, "La 4f": 0.14, "Co 3d": 0.65, "Ge 4s": 0.067, "Ge 4p": 0.29}}, "structure": {"cell": {"a": 7.994, "c": 4.395}, "sites": [["La", "2a", 0, 0, 0], ["Co", "8h", 0.1019, 0.3833, 0], ["Ge", "8h", 0.2114, 0.6539, 0]], "relaxed_in": "r²SCAN", "starting_structure": "a calculated one from the Alexandria database"}, "ground_state": {"method": "r²SCAN", "program": "our DFT code", "energy_above_hull_meV_per_atom": 83, "magnetic_order": "antiferromagnetic"}, "notes_on_the_results": {"notes": ["Within 1.5 eV of the Fermi level the density of states, per eV and atom and averaged over about 0.1 eV, is highest (1.79) at the lower end of that range. Within 1.5 eV of the Fermi level it is lowest (0.12) at +0.30 eV."]}, "run_times": {"this_property": ["Our DFT code, r²SCAN single point with density of states (18 atoms, 200 k-points, 1,215-point k-mesh for the density of states, spin-polarised): 2.0 min on 16 vCPUs (Intel Xeon)."]}}